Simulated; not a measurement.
{"formula": "Rb2CeScSe4", "space_group": "P2/m", "property": "orbital make-up of the electronic states", "method": {"name": "r²SCAN+rVV10, with Löwdin's projections of the states", "program": "our DFT code", "known_error": "In our tests on 61 crystals, our DFT code and VASP agreed within 0.05 eV on a centre and 1 point on a share nine times in ten, but another choice of orbitals often changes a share by 10 to 60% of itself, and typically moves a centre by 0.1 eV, or by 0.3 for an early metal's d and 0.7 for a metal's p."}, "notes": ["Our DFT code projects the states on free atoms' orbitals, made orthogonal by Löwdin's method, and our own script averages over energy, so counts and shares are approximate.", "A shell's centre is the mean energy of the middle 80% of its filled states, over all its element's atoms, and its marks are the means around their 10% and 90% points. Its count includes its share of the bonds, so a formally empty shell has one too.", "Energies are from the valence-band top, and states are counted down to −12 eV, or −17 for Rb 4p, Ce 5d, Sc 3d and Se 4p. A shell may have gaps between its marks, so its centre is a mean and needn't be a level. Weight in a distant band can pull a mark far out, and the centre too.", "The shares of the highest filled and the lowest empty state are means over any states that are degenerate with them. Those within 0.3 eV can differ, since a flatter band nearby can outweigh that state.", "The rest of the states lies in shells that aren't named, such as most elements' outer s, or in no orbital, as between the atoms. Most metals' empty p shells aren't projected on, so their neighbours' counts and shares take in part of that weight.", "The d shells of Ce and Sc are wide enough to take in part of the neighbours' states, so their weight in the filled states can be too high.", "These states are calculated without spin–orbit coupling, which would split Ce 4f, Rb 4p and Se 4p.", "The remaining notes are on the crystal's structure and ground state.", "r²SCAN leaves the 4f electron of trivalent Ce at the Fermi level, which can make an insulator a metal. A partly filled 4f shell has several states in r²SCAN, and a calculation can end in one that is up to 0.1 eV per atom above the lowest.", "Beside the open 4f shell of trivalent Ce, Eu or Yb, the gap in r²SCAN+rVV10 usually opens at the 4f levels, and was 4 to 8 times too narrow in our tests on five oxides.", "r²SCAN+rVV10 can choose the wrong magnetic order, or give one to a crystal that really has none."], "caution": "The crystal's structure or ground state is in some doubt; see the notes after the results.", "values": {"filled_shells": {"Rb 4p": {"electrons_per_atom": 6.0, "centre_eV": -12.05, "lower_mark_eV": -12.7, "upper_mark_eV": -11.6}, "Ce 5d": {"electrons_per_atom": 1.8, "centre_eV": null, "lower_mark_eV": null, "upper_mark_eV": -2.5}, "Ce 4f": {"electrons_per_atom": 1.2, "centre_eV": -0.29, "lower_mark_eV": -2.2, "upper_mark_eV": 0.0}, "Sc 3d": {"electrons_per_atom": 1.5, "centre_eV": null, "lower_mark_eV": null, "upper_mark_eV": -2.5}, "Se 4p": {"electrons_per_atom": 4.9, "centre_eV": -2.95, "lower_mark_eV": -4.1, "upper_mark_eV": -2.0}}, "shares_within_0.3_eV_of_the_valence_band_top_percent": {"Ce 4f": 99}, "shares_within_0.3_eV_of_the_conduction_band_bottom_percent": {"Sc 3d": 55, "Ce 5d": 18, "Ce 4f": 10, "Se 4p": 5, "the rest": 12}, "shares_of_the_highest_filled_state_percent": {"Ce 4f": 100}, "shares_of_the_lowest_empty_state_percent": {"Sc 3d": 54, "Ce 5d": 27, "Se 4p": 6, "the rest": 13}, "other_spins_edge_below_the_valence_band_top_eV": 1.46, "other_spins_edge_above_the_conduction_band_bottom_eV": 0.05, "top_and_bottom_have_opposite_spins": false}, "structure": {"cell": {"a": 7.282, "b": 4.197, "c": 8.233, "beta": 107}, "sites": [["Rb", "1a", 0, 0, 0], ["Rb", "1e", 0.5, 0.5, 0], ["Ce", "1f", 0, 0.5, 0.5], ["Sc", "1g", 0.5, 0, 0.5], ["Se", "2m", 0.2534, 0, 0.6987], ["Se", "2n", 0.2875, 0.5, 0.3092]], "relaxed_in": "r²SCAN+rVV10", "starting_structure": "a calculated one from the Alexandria database"}, "ground_state": {"method": "r²SCAN+rVV10", "program": "our DFT code", "energy_above_hull_meV_per_atom": 29, "magnetic_order": "ferromagnetic", "kind_of_order_is_decided_in_this_method": false}, "notes_on_the_results": {"notes": ["Part of Ce 5d lies far down, among the s bands, which pull its lower mark down to −12.5 eV, and can pull its centre too, which comes out at −4.15 eV, so neither is given as a value.", "Part of Sc 3d lies far down, among the s bands, which pull its lower mark down to −8.2 eV, and can pull its centre too, which comes out at −3.18 eV, so neither is given as a value.", "The highest energy at which Rb 4p holds most of the states is −11.45 eV, and the next band begins 6.60 eV above that.", "The remaining notes are on the crystal's structure and ground state.", "The magnetic order is undecided, since the lowest states are too close to rank with confidence.", "The gap depends on the order: in r²SCAN+rVV10 and on the same k-points, another state, with opposed spins and no net moment, has a gap that is 0.06 eV wider."]}, "run_times": {"this_property": ["Our DFT code, r²SCAN+rVV10 single point with density of states (8 atoms, 140 k-points, 728-point k-mesh for the density of states, spin-polarised): 77 s on 16 vCPUs (Intel Xeon)."]}}